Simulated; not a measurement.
{"formula": "Ca3RhGe3", "space_group": "Cmcm", "property": "optical response and colour of a metal", "method": {"name": "r²SCAN", "program": "dft", "known_error": "In our tests on 21 metals, its reflectance near 633 nm missed the measured one by 4 percentage points in the median, but by 19 to 28 in copper, TiN and AuAl₂, and in an earlier test by 38 in VN."}, "notes": ["The spectrum is that of independent particles, without local fields or spin–orbit coupling. The free electrons' damping isn't calculated, but taken as 0.1 eV. The transitions between bands are smeared by 0.1 eV, and their lifetimes, which would smooth peaks and dips, are left out.", "A reflectance is a flat surface's at normal incidence, and the colour is that of its mirror reflection in daylight. They and ε are means over polarisations. The film is free-standing and has that mean ε, and the sunlight is AM1.5G. The sphere is far smaller than the wavelength, and a value for a range is a mean over photon energy. The dip is the lowest clear local minimum from 390 to 750 nm, and its place is only rough.", "The lowest plasmon is taken as the first energy at which ε₁ rises through zero with an ε₂ under 2, or under 5 if that zero is sharp. The strongest peak of energy loss can lie far higher. Over 8 eV ε₁ often grazes zero, so the plasmon can be many eV wide, and another zero could have counted. Its energy hasn't been tested against measurement."], "structure": {"cell": {"a": 4.218, "b": 10.738, "c": 13.581}, "sites": [["Ca", "4c", 0, 0.0029, 0.25], ["Ca", "8f", 0, 0.2812, 0.6014], ["Rh", "4a", 0, 0, 0], ["Ge", "4c", 0, 0.2931, 0.25], ["Ge", "8f", 0, 0.4329, 0.0907]], "relaxed_in": "r²SCAN", "starting_structure": "a calculated one from the Alexandria database"}, "values": {"unscreened_plasma_energy_of_free_electrons_eV": 2.69, "least_unscreened_plasma_energy_over_polarisations_eV": 1.32, "polarisation_of_plasmon_and_onset": "along a", "lowest_plasmon_eV": 14.6, "interband_onset_eV": null, "reflectance_percent": {"450 nm": 43, "550 nm": 52, "633 nm": 52, "650 nm": 51}, "permittivity_at_633_nm": {"ε1": 3.3, "ε2": 21}, "dip_in_reflectance": {"wavelength_nm": 400, "reflectance_percent": 37}, "interband_ε2": {"0.5 eV": 16, "0.75 eV": 15, "1 eV": 16, "1.25 eV": 16, "1.5 eV": 17, "2 eV": 20, "3 eV": 8.7, "5 eV": 6.7}, "colour_CIELAB": {"L*": 77, "a*": -3, "b*": 8, "C*": 9}, "sunlight_absorbed_by_an_opaque_piece_percent": 52, "daylight_through_a_10_nm_film_percent": 27, "width_of_hyperbolic_range_eV": 0.21, "absorption_of_a_small_sphere_in_water_um2_per_um3": {"400 to 700 nm": 19, "700 to 1350 nm": 5.0}, "mean_interband_ε2_from_800_to_2500_nm": 16}, "ground_state": {"method": "r²SCAN", "program": "dft", "energy_above_hull_meV_per_atom": 61, "magnetic_order": "none"}, "notes_on_the_results": {"notes": ["The free electrons' plasma energy is 2.69 eV (3.8 along a, 1.3 along b and 2.4 along c). The plasmon is given for light polarised along a, where the crystal conducts best. That polarisation's ε₁ first rises through zero at 0.88 eV, but with an ε₂ of 17 that is too damped to count as a plasmon. The lowest zero that is sharp, or has little loss, is the plasmon at 14.60 eV.", "Up to 8 eV, the mean ε₂ of the transitions between bands has a local peak of 22 at 1.9 eV. For light polarised along a, the ε₂ of the transitions between bands is already over 1 at 0.3 eV, the lowest energy that is looked at, so no onset is given. A clear window, in which it stays under 1 just above the plasmon, is looked for only where the plasmon lies under 5 eV.", "At 633 nm, by axis, ε is 0.93 + 20i along a, 9.8 + 14i along b and −0.95 + 27i along c. Depending on the polarisation, it reflects 53% along a, 43% along b and 59% along c, a contrast of 16 points.", "The absorption of a small sphere of it in water has no strong, clear peak between 0.5 and 5 eV, but rises to 67 μm² per μm³ by 5 eV. The sphere's plasmon needs ε₁ near −3.5 and a small ε₂.", "From 0.45 eV to 0.66 eV the crystal is hyperbolic: ε₁ is negative for one polarisation and positive for another, and in both larger in size than ε₂. The loss matters least at 0.58 eV, where ε is −30 + 23i along a, 15 + 11i along b and 5.4 + 19i along c. Its lower end is set by the positive ε₁, and just beyond it ε is 13 + 13i along b. Its upper end is set by the negative ε₁, and just beyond it ε is −17 + 18i along a."]}, "run_times": {"this_property": ["r²SCAN single point with independent-particle optics (14 atoms, 192 k-points, 217 bands, k·p interpolation between the k-points): 4.0 min on 4 vCPUs (AMD EPYC)."]}}